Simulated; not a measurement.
{"formula": "CaV2(PO4)2", "space_group": "C2/c", "property": "orbital make-up of the electronic states", "method": {"name": "r²SCAN+U (U = 1 eV on V), with Löwdin's projections of the states", "program": "our DFT code", "known_error": "In our tests on eleven compounds of Cr to Ni, VASP's U, which acts on other orbitals than our DFT code's, gave the d states 1 to 9 points more of the valence edge, in one made the lowest empty state another band's, and moved the d states' centre up by up to 0.4 eV and the anion's p down by up to 0.6 in the five where those were compared, while another choice of orbitals often changes a share by 10 to 60% of itself."}, "notes": ["Our DFT code projects the states on free atoms' orbitals, made orthogonal by Löwdin's method, and our own script averages over energy, so counts and shares are approximate.", "A shell's centre is the mean energy of the middle 80% of its filled states, over all its element's atoms, and its marks are the means around their 10% and 90% points. Its count includes its share of the bonds, so a formally empty shell has one too.", "What a shell has below the lowest energy that is counted, as in the 2s bands of N, O and F, is left out, so its count can be short.", "Energies are from the valence-band top, and states are counted down to −12 eV. A shell may have gaps between its marks, so its centre is a mean and needn't be a level. Weight in a distant band can pull a mark far out, and the centre too.", "The U lowers the filled states of the shell that it acts on and raises the empty ones, so these figures depend on its size.", "The shares of the highest filled and the lowest empty state are means over any states that are degenerate with them. Those within 0.3 eV can differ, since a flatter band nearby can outweigh that state.", "The rest of the states lies in shells that aren't named, such as most elements' outer s, or in no orbital, as between the atoms. Most metals' empty p shells aren't projected on, so their neighbours' counts and shares take in part of that weight.", "The empty d shell of Ca is projected on for the shares, and not for the counts.", "The d shell of Ca is wide enough to take in part of the neighbours' states, so its weight in the filled states can be too high.", "The remaining notes are on the crystal's structure and ground state.", "In our tests on oxides, the gap in r²SCAN with a U missed measured ones by 0.5 eV on average, and was about as often too wide as too narrow.", "r²SCAN+U can choose the wrong magnetic order, or give one to a crystal that really has none."], "structure": {"cell": {"a": 16.74, "b": 4.966, "c": 17.178, "beta": 116.58}, "sites": [["Ca", "8f", 0.1544, 0.1565, 0.1497], ["V", "4c", 0.25, 0.25, 0], ["V", "4e", 0, 0.1909, 0.25], ["V", "8f", 0.0959, 0.2241, 0.4592], ["P", "8f", 0.0109, 0.2836, 0.6139], ["P", "8f", 0.2234, 0.2208, 0.3678], ["O", "8f", 0.0234, 0.4134, 0.1401], ["O", "8f", 0.0485, 0.1004, 0.6934], ["O", "8f", 0.0646, 0.2199, 0.5633], ["O", "8f", 0.0903, 0.2341, 0.946], ["O", "8f", 0.1269, 0.2364, 0.355], ["O", "8f", 0.2198, 0.0893, 0.5547], ["O", "8f", 0.2321, 0.3189, 0.2883], ["O", "8f", 0.2393, 0.4356, 0.1053]], "relaxed_in": "r²SCAN+U (U = 1 eV on V)", "starting_structure": "a calculated one from the Materials Project"}, "values": {"filled_shells": {"V 3d": {"electrons_per_atom": 3.4, "centre_eV": -1.19, "lower_mark_eV": -6.1, "upper_mark_eV": -0.2}, "P 3p": {"electrons_per_atom": 1.0, "centre_eV": -7.92, "lower_mark_eV": -8.7, "upper_mark_eV": -5.7}, "O 2p": {"electrons_per_atom": 5.1, "centre_eV": -5.68, "lower_mark_eV": -8.9, "upper_mark_eV": -3.6}}, "shares_within_0.3_eV_of_the_valence_band_top_percent": {"V 3d": 90, "O 2p": 7, "P 3p": 1, "the rest": 2}, "shares_within_0.3_eV_of_the_conduction_band_bottom_percent": {"V 3d": 77, "O 2p": 3, "P 3p": 1, "the rest": 18}, "shares_of_the_highest_filled_state_percent": {"V 3d": 90, "O 2p": 8, "the rest": 1}, "shares_of_the_lowest_empty_state_percent": {"V 3d": 66, "O 2p": 2, "P 3p": 1, "the rest": 31}}, "ground_state": {"method": "r²SCAN+U", "program": "our DFT code", "energy_above_hull_meV_per_atom": 36, "magnetic_order": "ferrimagnetic"}, "notes_on_the_results": {"notes": ["The remaining notes are on the crystal's structure and ground state.", "Its opposed V moments are equal, as in an antiferromagnet, and it counts as ferrimagnetic only because no symmetry relates their sites."]}, "run_times": {"this_property": ["Our DFT code, r²SCAN+U single point with density of states, 2 runs (52 atoms, 6×6×6 k-mesh, 12×12×12 k-mesh for the density of states, spin-polarised): 21 to 25 min each on 32 vCPUs (Intel Xeon).", "Of these, the runs added for the analysis of the shells (methods run: r²SCAN+U) used 11 vCPU-hours.", "Of these, the runs added for the analysis of the band edges (methods run: r²SCAN+U) used 14 vCPU-hours.", "A calculation may also rest on runs that weren't added for it."]}}